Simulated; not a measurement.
{"fragment": "Al(CH3CH(CH2)CH3)Cl2", "formula": "AlC4H9Cl2", "abbreviations": {"CH3CH(CH2)CH3": "isobutyl, C4H9"}, "face": "RhAl(110)", "about": "Part of a network of reactions for the thermal atomic layer deposition of RhAl on itself. The slab was cut from the crystal at rev-vdW-DF2's lattice (a = 2.990 Å), and is 6.4 Å thick, with its lowest 50% of atoms held and Al and Rh outermost. In rev-vdW-DF2 it had the lowest surface energy of 8 endings of 5 low-index faces that aren't polar, each in its smallest cell, at chemical potentials midway between those of the film's equilibria with its two neighbouring solids. In rev-vdW-DF2's tests of this slab with Cl, CO and an adatom, a finer k-mesh than the energies' moved an energy of adsorption by up to 0.04 eV (2.3%), a wider cell (where the site was the same) by 0.009 eV (0.5%), and more held layers by 0.06 eV (3.7%), where the percentages are of those energies' mean size.", "method": "Plane-wave PAW DFT. rev-vdW-DF2 made the structures and vibrations, from starts that learned potentials proposed, and r²SCAN+rVV10, optB88-vdW and RPBE are single points on those structures. optB88-vdW is close kin to rev-vdW-DF2, so their agreement shows little, and RPBE has no dispersion, so it binds large fragments too weakly. A star marks what is adsorbed. Each fragment is alone in its cell on a clean face, where a film that grows is crowded and rough. Energies are electronic, with no zero-point energy unless they say so. The slab is Al32Rh32, with its lowest 32 atoms held, in a cell of 1.01 nm² by 25 Å, with a dipole correction. Its k-mesh is 2×2 shifted for structures and 3×3 for energies, which are extrapolated from a Gaussian smearing of 0.2 eV. Each energy had a search for lower electronic states. rev-vdW-DF2's also tested for a magnet, and the other methods have spin only where it found one. Free molecules and solids were relaxed in rev-vdW-DF2 too, in cells and meshes of their own, and each method has one cutoff for them and the slab. Atoms count as bonded within 1.22 times the sum of their covalent radii plus 0.1 Å, and hollows of different stacking aren't told apart. Wavenumbers are with the slab held still, so by the reduced mass the stretch of a bond to one of its atoms is too low, by up to about half where that atom is much the lighter.", "search": "The learned potential PET-MAD relaxed 112 starts, which were made by docking it at random sites. It then tried 96 changes to the lowest. Another learned potential relaxed 144 more starts. DFT relaxed 4 of the proposed structures.", "known_errors": ["Against 9 binding energies of H, O and small molecules on Ru, Rh and Ir, derived from measurements, the mean absolute error was 0.33 eV (29% of the mean size) in rev-vdW-DF2, 0.49 (43%) in r²SCAN+rVV10, 0.33 (29%) in optB88-vdW and 0.29 (25%) in RPBE. In rev-vdW-DF2, all of them were too strong. RPBE's error is mostly that of NH₃ and two alkanes, which it binds too weakly or not at all. In rev-vdW-DF2, 7 differences between them of over 0.2 eV (0.61 on average) were 25% off, and 100% had the right sign. So rev-vdW-DF2 missed our pass mark (0.2 eV and 25%, with differences under 50% off and 85% right in sign). Trends between faces are barely tested. No measured case had a halogen, a precursor or a large ligand, or was on Mo or a compound.", "In all 26 whole reactions that were checked against tabulated enthalpies (of metal halides, carbonyls and RuO₄), all four methods put the way from the gaseous precursor to the film too far uphill, by a mean 1.6 to 1.9 eV a molecule (47% to 57% of the mean size). Their spread doesn't show this error, and how it's shared among the steps is unknown.", "A random 75 early fragments were searched again, about three times as hard and from another seed. In rev-vdW-DF2 that found a state over 0.1 eV lower (3% of a mean formation energy) in 6 of them, by at most 0.8 eV. The larger ones among them had had about 50 to 65 starts on PET-MAD, where later ones have 112."], "first_starts_that_became_something_else_on_PET-MAD": {"Al(CH3CH(CH2)CH3)Cl* + Cl*": 1}, "adsorption_energy_eV": {"reaction": "Al(CH3CH(CH2)CH3)Cl2(g) → Al(CH3CH(CH2)CH3)Cl2*", "rev-vdW-DF2": -2.04, "r²SCAN+rVV10": -2.26, "optB88-vdW": -2.09, "RPBE": -0.64, "range": "1.62 eV, 92% of their mean size (0.22 eV without RPBE)", "signs": "agree"}, "formation_energy_eV": {"reaction": "Al(solid) + 4 CH4(g) + 2 HCl(g) → Al(CH3CH(CH2)CH3)Cl2* + 4.5 H2(g)", "rev-vdW-DF2": -1.66, "r²SCAN+rVV10": -1.62, "optB88-vdW": -1.96, "RPBE": 0.41, "range": "2.37 eV, 168% of their mean size (0.34 eV without RPBE)", "signs": "differ, but only by RPBE's"}, "desorption": {"about": "Whole, by detailed balance with an ideal gas, assuming that every collision sticks with no barrier, on 15 sites a nm². It may react sooner. The adsorbate's atoms vibrate harmonically on a rigid slab, with imaginary modes and those under 50 cm⁻¹ raised to that, which understates the entropy of what is loosely bound.", "°C": [200, 300, 400], "rev-vdW-DF2_zero_point_change_on_adsorbing_eV": -0.02, "free_energy_of_adsorption_at_10_Pa_eV": {"rev-vdW-DF2": [-0.66, -0.38, -0.1], "r²SCAN+rVV10": [-0.88, -0.59, -0.31], "optB88-vdW": [-0.7, -0.42, -0.14], "RPBE": [0.74, 1.03, 1.31]}, "log10_rate_constant_per_s": {"rev-vdW-DF2": [-3.2, 0.5, 3.0], "r²SCAN+rVV10": [-5.5, -1.5, 1.4], "optB88-vdW": [-3.7, 0.1, 2.7], "RPBE": [11.7, 12.8, 13.5], "range": [17.2, 14.3, 12.1], "range_without_RPBE": [2.3, 2.0, 1.6]}}, "in_rev-vdW-DF2": {"bonded": "Al to 1 Al and 1 Rh; Cl to 1 Al; Cl to 1 Rh", "bonds_to_the_slab_Å": {"Al1–Rh(s)": [2.45], "Al1–Al(s)": [2.98], "Cl15–Al(s)": [2.47], "Cl16–Rh(s)": [2.6]}, "own_bonds_Å": {"Al1–C2": 1.98, "C2–C5": 1.53, "C5–C7": 1.53, "C5–C11": 1.53, "Al1–Cl15": 2.33, "Al1–Cl16": 2.3}, "bader_charge_e": -0.09, "bader_charges_e": {"Al1": 2.14, "C2": -0.66, "C5": 0.07, "C7": 0.02, "C11": 0.02, "Cl15": -0.84, "Cl16": -0.72}, "work_function_eV": {"clean": 5.05, "with_it": 4.99}, "d_band_centre_of_the_bonded_atoms_when_clean_eV": -1.61, "largest_move_of_a_slab_atom_Å": 0.11, "wavenumbers_cm-1": "33 39 49 66 81 88 126 135 138 152 191 212 240 267 299 323 350 379 426 624 646 799 893 931 940 988 1038 1127 1152 1177 1274 1286 1345 1363 1382 1425 1434 1444 1448 2597 2898 2916 2920 2947 2976 2985 2988 2991", "poses_and_their_eV_above_it_on_the_structures_mesh": [["Al to 1 Al and 1 Rh; Cl to 1 Al; Cl to 1 Rh", 0.0], ["Al to 1 Al and 1 Rh; Cl to 1 Rh; Cl to 1 Al", 0.0], ["Al to 1 Al and 1 Rh; Cl to 1 Rh; Cl to 1 Al and 1 Rh", 0.05], ["Al to 1 Al and 1 Rh; Cl to 1 Al and 1 Rh; Cl to 1 Rh", 0.11]], "structure_Å": "Al1 0.00 0.00 2.19; C2 -1.26 -0.66 3.57; H3 -2.09 0.08 3.57; H4 -0.79 -0.60 4.57; C5 -1.81 -2.07 3.33; H6 -2.03 -2.19 2.23; C7 -0.79 -3.15 3.69; H8 -1.18 -4.16 3.48; H9 -0.54 -3.10 4.76; H10 0.15 -3.03 3.13; C11 -3.15 -2.31 4.04; H12 -3.03 -2.22 5.13; H13 -3.90 -1.57 3.73; H14 -3.54 -3.31 3.82; Cl15 2.17 -0.80 2.52; Cl16 0.63 2.19 2.45; Al(s) 2.09 -0.36 0.09; Rh(s) -0.52 -0.30 -0.18; Rh(s) 1.21 2.11 -0.09"}, "run_times": ["a search for a fragment's poses with the learned potential PET-MAD (80 atoms): 627 s on 16 vCPUs (AMD EPYC).", "relaxations with a learned potential, and not DFT (80 atoms): 40 s on one shared H100.", "rev-vdW-DF2 relaxation of a slab, 5 runs (64 to 80 atoms): 21 to 168 s each on 16 vCPUs (AMD EPYC, Intel Xeon).", "rev-vdW-DF2 single point on a slab, with a search for lower electronic states, 4 runs (64 to 80 atoms): 12 to 246 s each on 16 vCPUs (AMD EPYC, Intel Xeon).", "r²SCAN+rVV10 single point on a slab, with a search for lower electronic states, 2 runs (64 to 80 atoms): 72 to 95 s each on 16 vCPUs (AMD EPYC).", "optB88-vdW single point on a slab, with a search for lower electronic states, 2 runs (64 to 80 atoms): 21 to 37 s each on 16 vCPUs (AMD EPYC).", "RPBE single point on a slab, with a search for lower electronic states, 2 runs (64 to 80 atoms): 18 to 27 s each on 16 vCPUs (AMD EPYC).", "rev-vdW-DF2 force constants of an adsorbate by finite differences in the DFT code, 3 runs (80 atoms): 272 to 478 s each on 16 vCPUs (AMD EPYC, Intel Xeon)."]}